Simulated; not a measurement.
{"formula": "ZrCoGa", "space_group": "P-62m", "property": "magnetic ordering temperature, exchange couplings and magnons", "method": {"name": "r²SCAN linear response, with a classical Monte Carlo", "program": "The DFT code and UppASD 6.0.2"}, "notes": ["The spins are turned slightly, with all the electrons free to relax, and the energy is mapped on E = −Σ J e·e over pairs of unit vectors, so a positive J favours parallel spins.", "The model leaves out anisotropy, which can hold a collinear order against a small gain.", "The Curie–Weiss temperature is much rougher than an ordering temperature, and can have the wrong sign where couplings compete.", "A coupling's neighbours are the number of such pairs that an atom of its first site has, on average.", "An element's sites are numbered as they come in the structure.", "The remaining notes are on the crystal's structure and ground state.", "r²SCAN puts the magnetic metals Cr, Fe and Co too low in energy beside many of their compounds, so one that has been made can seem unstable, most of all where that element is among its competing phases.", "r²SCAN can give a metal moments that are too large, or that the real one lacks, and can choose the wrong order."], "caution": "Some of these results are doubtful; see the notes after them.", "values": {"curie_temperature_K": null, "mean_field_temperature_K": null, "curie_weiss_temperature_K": 96, "model_keeps_the_order": false, "magnon_bandwidth_meV": null, "mean_spins_with_what_they_induce_μB": {"Co1": 0.78, "Co2": 0.74}, "chief_couplings": [{"pair": "Co1–Co1", "distance_Å": 3.28, "neighbours": 2, "spins": "parallel", "J_meV": 27.7}, {"pair": "Co2–Co2", "distance_Å": 3.28, "neighbours": 2, "spins": "parallel", "J_meV": 21.0}, {"pair": "Co2–Co2", "distance_Å": 4.04, "neighbours": 3, "spins": "opposed", "J_meV": -8.5}, {"pair": "Co2–Co2", "distance_Å": 5.21, "neighbours": 6, "spins": "opposed", "J_meV": -3.2}, {"pair": "Co2–Co2", "distance_Å": 6.56, "neighbours": 2, "spins": "parallel", "J_meV": 13.3}, {"pair": "Co1–Co2", "distance_Å": 4.36, "neighbours": 12, "spins": "half opposed", "J_meV": -3.0}]}, "structure": {"cell": {"a": 7.005, "c": 3.278}, "sites": [["Zr", "3f", 0.4, 0, 0], ["Co", "1a", 0, 0, 0], ["Co", "2d", "1/3", "2/3", 0.5], ["Ga", "3g", 0.735, 0, 0.5]], "relaxed_in": "r²SCAN", "starting_structure": "a calculated one from the Materials Project"}, "ground_state": {"method": "r²SCAN", "program": "dft", "energy_above_hull_meV_per_atom": 5, "magnetic_order": "ferrimagnetic", "kind_of_order_is_decided_in_this_method": false}, "notes_on_the_results": {"notes": ["In this calculation it is a metal. The spins of some of Co2 are given the atoms' own moments, by Hirshfeld's partitioning, since the DFT code's figure for the moment that turns with each is much smaller, or of the other sign. The magnons depend on that choice, and are rough.", "All of one atom's couplings add up to: Co1 +67.5, Co2 +118 meV. In such a sum each counts as positive where it favours this order. The model fades them out between 12 and 24 Å, and each sum is of the faded ones, though the chief couplings are given whole. Pairs that the crystal's symmetry relates have different couplings in this order, which no Heisenberg model on a rigid lattice would give. The couplings are therefore averaged for all but the magnons, and then add up to: Co1 +62.9, Co2 +116 meV. In the model, parallel spins lie 39 meV per spin above this order, with the structure held.", "Cooled in UppASD, the model ends in a spiral or canted state, 0.65 meV per spin below this order. That gain is 1.3% of the cooled state's energy. In that state the Co1–Co2 pairs at 4.36 Å that are parallel in this order have a mean cosine of −0.15, and the Co1–Co2 pairs at 4.36 Å that are opposed in this order have a mean cosine of −0.15.", "In a classical Monte Carlo (UppASD) the cooled state orders at 323 K, against 449 K in mean field. Since that state isn't the collinear order that was calculated, neither of its temperatures is given as a value. Couplings from small turns may not hold so far from the calculated order, so they suggest only that turning some spins would lower it. Moments this small change their size as they turn, which the model leaves out, so the temperatures may be wrong by a factor of two or more. In a ferrimagnet the Curie–Weiss temperature describes only the susceptibility far above the transition, and says little about the transition itself.", "The response is on a k-mesh of 735 points, with a smearing of 0.1 eV.", "A metal's distant couplings converge slowly. In our test on 142 metals of up to 16 atoms, by the force theorem, a k-mesh 1.5 times as fine, with the couplings faded out by 36 Å, changed the mean-field temperature by a median 1%. It changed those stiffnesses and magnon speeds that we would give as values by a median 3%, and one in ten by over 14%, and it reversed the order's stability against small turns in 9 of the metals.", "The remaining notes are on the crystal's structure and ground state.", "The magnetic order is undecided, since most of the net moment is that of Co spins, alone or in chains or layers, on which the other spins' couplings largely cancel, and no order was obtained that differs only in that these alternate."]}, "run_times": {"this_property": ["r²SCAN single point (9 atoms, 128 k-points, spin-polarised, light settings): 15 s on 4 vCPUs (AMD EPYC).", "r²SCAN single point with exchange couplings (9 atoms, 735 k-points, spin-polarised): 5.2 min on 8 vCPUs (Intel Xeon).", "UppASD, classical Heisenberg Monte Carlo temperature scan with the model's ground state and spin waves (3 spins and 1,857 couplings per cell, supercells of some thousands of spins): 11 min on 2 vCPUs (Intel Xeon).", "Together these used 66 vCPU-minutes."]}}